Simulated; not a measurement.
{"formula": "Zn3B7O13Cl", "space_group": "F-43c", "property": "electric field gradients and quadrupole couplings", "method": {"name": "r²SCAN", "program": "dft", "known_error": "In our tests on 74 crystals, 83 quadrupole couplings of various elements lay typically 10% from the measured ones, and within 25% four times in five, though small ones can be far off."}, "notes": ["The gradients are for atoms at rest. Vzz is the tensor's principal value of largest size. A coupling is the size of eQVzz/h, for the isotope's tabulated quadrupole moment Q (Stone, IAEA, INDC(NDS)-0833, 2021). A site's number counts its element's sites in the structure's order.", "The remaining notes are on the crystal's structure and ground state.", "The gap in r²SCAN is typically 20 to 30% too narrow, by our tests."], "caution": "The crystal's structure or ground state is in some doubt; see the notes after the results.", "structure": {"cell": {"a": 12.034}, "sites": [["Zn", "24c", 0, 0.25, 0.25], ["B", "24d", 0.25, 0, 0], ["B", "32e", 0.0806, 0.0806, 0.0806], ["O", "8a", 0, 0, 0], ["O", "96h", 0.0193, 0.0979, 0.1805], ["Cl", "8b", 0.25, 0.25, 0.25]], "relaxed_in": "r²SCAN", "starting_structure": "a calculated one from the Materials Cloud three-dimensional crystals database, as copied in the data set Massive Atomic Diversity"}, "values": {"sites": {"Zn": {"Vzz_1e21_V_per_m2": 12.3, "asymmetry": 0.0, "isotope": "67Zn", "quadrupole_coupling_size_MHz": 36.4, "highest_NQR_line_MHz": 10.9}, "B1": {"Vzz_1e21_V_per_m2": -0.048, "asymmetry": 0.0, "Vzz_axis": "along ⟨100⟩", "isotope": "11B", "quadrupole_coupling_size_MHz": 0.047, "highest_NQR_line_MHz": 0.023}, "B2": {"Vzz_1e21_V_per_m2": 1.38, "asymmetry": 0.0, "Vzz_axis": "along ⟨111⟩", "isotope": "11B", "quadrupole_coupling_size_MHz": 1.35, "highest_NQR_line_MHz": 0.677}, "O1": {"Vzz_1e21_V_per_m2": 0.0}, "O2": {"Vzz_1e21_V_per_m2": -10.3, "asymmetry": 0.42, "isotope": "17O", "quadrupole_coupling_size_MHz": 6.35, "highest_NQR_line_MHz": 1.84}, "Cl": {"Vzz_1e21_V_per_m2": 0.0}}}, "ground_state": {"method": "r²SCAN", "program": "dft", "energy_above_hull_meV_per_atom": 16, "magnetic_order": "none"}, "notes_on_the_results": {"notes": ["By Löwdin's projections, B1's p orbital along the axis of Vzz holds 0.57 electrons, and the two across it 0.59 each on average; B2's p orbital along the axis of Vzz holds 0.56 electrons, and the two across it 0.59 each on average. These counts move charge from anions to cations, so they compare only between sites with like neighbours, and to about 0.03 electron. In our tests an imbalance of under 0.2 electron followed the gradient poorly.", "The remaining notes are on the crystal's structure and ground state.", "The crystal lies 16 meV per atom above another structure of this formula, one from the Materials Project in space group R3c."]}, "run_times": {"this_property": ["r²SCAN single point with electric field gradients (48 atoms, 5×5×5 k-mesh): 10 s on 16 vCPUs (AMD EPYC).", "r²SCAN single point (48 atoms, 5×5×5 k-mesh): 18 s on 16 vCPUs (AMD EPYC).", "Together these used 7.5 vCPU-minutes."]}}